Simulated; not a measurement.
{"formula": "Ca2ScMgO", "space_group": "P4/mmm", "property": "electric field gradients and quadrupole couplings", "method": {"name": "r²SCAN", "program": "dft", "known_error": "In our tests on 74 crystals, 83 quadrupole couplings of various elements lay typically 10% from the measured ones, and within 25% four times in five, though small ones can be far off."}, "notes": ["The gradients are for atoms at rest. Vzz is the tensor's principal value of largest size. A coupling is the size of eQVzz/h, for the isotope's tabulated quadrupole moment Q (Stone, IAEA, INDC(NDS)-0833, 2021)."], "caution": "Some of these results are doubtful; see the notes after them.", "values": {"sites": {"Ca": {"Vzz_1e21_V_per_m2": -1.15, "asymmetry": 0.95, "isotope": "43Ca", "quadrupole_coupling_size_MHz": 1.13, "highest_NQR_line_MHz": 0.219}, "Sc": {"Vzz_1e21_V_per_m2": -8.7, "asymmetry": 0.0, "Vzz_axis": "along c (towards a neighbouring O)", "isotope": "45Sc", "quadrupole_coupling_size_MHz": 46.3, "highest_NQR_line_MHz": 9.91}, "Mg": {"Vzz_1e21_V_per_m2": 1.0, "asymmetry": 0.0, "isotope": "25Mg", "quadrupole_coupling_size_MHz": 4.79, "highest_NQR_line_MHz": 1.44}, "O": {"Vzz_1e21_V_per_m2": -2.34, "asymmetry": 0.0, "isotope": "17O", "quadrupole_coupling_size_MHz": 1.45, "highest_NQR_line_MHz": 0.435}}}, "structure": {"cell": {"a": 5.18, "c": 4.225}, "sites": [["Ca", "2e", 0, 0.5, 0.5], ["Sc", "1a", 0, 0, 0], ["Mg", "1c", 0.5, 0.5, 0], ["O", "1b", 0, 0, 0.5]], "relaxed_in": "r²SCAN", "starting_structure": "a calculated one from the Alexandria database"}, "ground_state": {"method": "r²SCAN", "program": "dft", "energy_above_hull_meV_per_atom": 104, "magnetic_order": "none"}, "notes_on_the_results": {"notes": ["At Ca, Mg and O, a coarser mesh of k-points may change the gradient by up to a quarter, or by 0.04 × 10²¹ V/m² where it is small.", "Where the asymmetry is near 1, Vzz's sign and axis say little."]}, "run_times": {"this_property": ["r²SCAN single point with electric field gradients, 2 runs (5 atoms): 12 s (3,328 k-points) and 20 s (1,620 k-points) on 4 vCPUs."]}}